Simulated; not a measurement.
{"formula": "SrOsTeO6", "space_group": "P312", "property": "magnetic ground state among collinear orders", "method": {"name": "r²SCAN", "program": "dft", "known_error": "On insulators without a U in our tests, it told rightly whether a magnet has a net moment or is an antiferromagnet in 124 of 135, missed measured ordered moments by 0.4 μB on average, and gave an order to 9 of 22 that really have none. Its competing phases and elements may have used any of our builds. Put on one zero, their energies agreed within 0.13 meV per atom in nine of ten, but about one magnetic run in fifty ended in another state."}, "notes": ["The moments are spins alone, and a site's is that within a sphere whose radius is about 0.4 of its atom's shortest bond. That holds only a third to three quarters of a 4d or 5d ion's spin.", "The values with spin–orbit coupling rest on a further run, with no atom moved and the spins started along c. All the others leave it out.", "The ground state's two gaps alone don't show whether spin–orbit coupling has inverted the bands.", "With spin–orbit coupling a gap in r²SCAN is usually too narrow, unless the bands are inverted, so it needn't be nearer the real one than the gap without.", "The magnetic orders were compared without spin–orbit coupling, which is strong on Os, and can change which is lowest."], "caution": "Some of these results are doubtful; see the notes after them.", "values": {"magnetic_order": "antiferromagnetic", "kind_of_order_is_decided_in_this_method": true, "net_moment_μB_per_formula_unit": 0.0, "site_moments_μB": {"Os": [1.08, -1.08], "O": [0.05, -0.05]}, "with_spin_orbit": {"sizes_of_spin_moments_μB": {"Os": 1.03}}, "without_it_on_the_same_k_points": {"sizes_of_spin_moments_μB": {"Os": 1.08}}, "list_of_orders": [{"order": "the ground state's order (spins opposed in none of the Os–Os pairs at 5.30 Å and all at 5.33 Å)", "energy_meV_per_magnetic_atom": -1.4}, {"order": "spins opposed in none of the Os–Os pairs at 5.30 Å and half at 5.33 Å", "energy_meV_per_magnetic_atom": -0.7}, {"order": "parallel spins", "energy_meV_per_magnetic_atom": 0}, {"order": "spins opposed in 1/3 of the Os–Os pairs at 5.30 Å and none at 5.33 Å", "energy_meV_per_magnetic_atom": 93}]}, "structure": {"cell": {"a": 5.301, "c": 5.33}, "sites": [["Sr", "1a", 0, 0, 0], ["Os", "1d", "1/3", "2/3", 0.5], ["Te", "1f", "2/3", "1/3", 0.5], ["O", "6l", 0.0026, 0.3722, 0.7012]], "relaxed_in": "r²SCAN", "starting_structure": "a calculated one from the Alexandria database"}, "ground_state": {"method": "r²SCAN", "program": "dft", "energy_above_hull_meV_per_atom": 24}, "notes_on_the_results": {"notes": ["By their coarse meshes of k-points, the list's energies can be several meV off.", "Spins are parallel out to 5.30 Å, and opposed in all of the Os–Os pairs at 5.33 Å and in all at 7.52 Å. The spins form alternating (001) layers, 5.3 Å apart.", "This is the lowest state found from seven collinear starts. The list's distances and energies, per Os, are from rougher runs with fewer k-points, on the structure relaxed from parallel spins. With the full k-points, and relaxed only where that promised a gain, this state lies 1.4 meV per Os below parallel spins. Relaxing this order promised next to no gain, so its structure is the one to which the parallel start relaxed. The list leaves out further states, from +153 up. In the list, the state at +93 is a metal.", "Without a U, the gap in r²SCAN of a compound with moments on an open d shell can be several times too narrow.", "By the formula's charges, its Os has four 5d electrons, and in an octahedron spin–orbit coupling usually leaves such an ion with no moment (J = 0). So the real crystal may well have no moments on Os, and no order of them. In our tests K₂OsBr₆ and Ba₂YIrO₆ kept their moments even with the coupling, though both are really non-magnetic (Warzanowski et al., doi:10.1103/PhysRevB.108.125120, 2023; and Hammerath et al., arXiv:1707.06027, 2017)."]}}